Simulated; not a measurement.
{"formula": "CaTa2Rh3", "space_group": "P4/mmm", "property": "electric field gradients and quadrupole couplings", "method": {"name": "r²SCAN", "program": "dft", "known_error": "In our tests on 74 crystals, 83 quadrupole couplings of various elements lay typically 10% from the measured ones, and within 25% four times in five, though small ones can be far off."}, "notes": ["The gradients are for atoms at rest. Vzz is the tensor's principal value of largest size. A coupling is the size of eQVzz/h, for the isotope's tabulated quadrupole moment Q (Stone, IAEA, INDC(NDS)-0833, 2021). A site's number counts its element's sites in the structure's order.", "Spin–orbit coupling is left out, which can move the gradients at and beside Ta. In our tests it moved some heavy elements' by next to nothing, and Bi's in Bi₂Se₃ by over half."], "caution": "Some of these results are doubtful; see the notes after them.", "structure": {"cell": {"a": 3.163, "c": 10.627}, "sites": [["Ca", "1a", 0, 0, 0], ["Ta", "2g", 0, 0, 0.344], ["Rh", "1d", 0.5, 0.5, 0.5], ["Rh", "2h", 0.5, 0.5, 0.2153]], "relaxed_in": "r²SCAN", "starting_structure": "a calculated one from the Alexandria database"}, "values": {"sites": {"Ca": {"Vzz_1e21_V_per_m2": -4.56, "asymmetry": 0.0, "Vzz_axis": "along c", "isotope": "43Ca", "quadrupole_coupling_size_MHz": 4.5, "highest_NQR_line_MHz": 0.964}, "Ta": {"Vzz_1e21_V_per_m2": 8.2, "asymmetry": 0.0, "isotope": "181Ta", "quadrupole_coupling_size_MHz": 629, "highest_NQR_line_MHz": 135}, "Rh1": {"Vzz_1e21_V_per_m2": -4.22, "asymmetry": 0.0}, "Rh2": {"Vzz_1e21_V_per_m2": -7.3, "asymmetry": 0.0}}}, "ground_state": {"method": "r²SCAN", "program": "dft", "energy_above_hull_meV_per_atom": 66, "magnetic_order": "none"}, "notes_on_the_results": {"notes": ["At Ta, Rh1 and Rh2, a coarser mesh of k-points may change the gradient by up to a quarter, or by 0.04 × 10²¹ V/m² where it is small."]}, "run_times": {"this_property": ["r²SCAN single point with electric field gradients (6 atoms, 3,610 k-points): 12 s on 16 vCPUs (AMD EPYC).", "r²SCAN single point with electric field gradients (6 atoms, 1,734 k-points): 18 s on 4 vCPUs (AMD EPYC).", "Together these used 4.4 vCPU-minutes."]}}